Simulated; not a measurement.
{"formula": "CuZnGaSe3", "space_group": "Cm", "property": "self-trapping of a carrier as a small polaron", "of": {"carrier": "hole"}, "method": {"name": "r²SCAN supercell at one k-point, searched from several distortions in PBEsol, with the carrier's self-interaction avoided by taking its energy from an orbital of the distorted, neutral cell and its forces from a run with a twentieth of it", "program": "VASP 6.6.1, with our DFT code for the permittivities", "known_error": "In 34 cases in oxides and halides, of which only three were free holes, it agreed with measurement on whether a carrier traps itself."}, "notes": ["A starting distortion around a single atom was calculated for Cu and Se, and for no other element.", "Only a few of the crystal's bonds and sites were distorted, so a trap elsewhere isn't ruled out.", "The remaining notes are on the crystal's structure and ground state.", "r²SCAN puts Cu's and Ag's filled d levels too high, so such a compound's gap is typically 0.6 to 1.1 eV too narrow, and can close."], "structure": {"cell": {"a": 13.153, "b": 3.971, "c": 5.63, "beta": 115.33}, "sites": [["Cu", "2a", 0, 0, 0], ["Zn", "2a", 0.3358, 0, 0.3422], ["Ga", "2a", 0.6635, 0, 0.6838], ["Se", "2a", 0.1636, 0, 0.4212], ["Se", "2a", 0.4996, 0, 0.763], ["Se", "2a", 0.8347, 0, 0.0857]], "relaxed_in": "r²SCAN", "starting_structure": "a calculated one from the Materials Project"}, "values": {"trapping_energy_eV": 0.0}, "ground_state": {"method": "r²SCAN", "program": "our DFT code", "energy_above_hull_meV_per_atom": 15, "magnetic_order": "none"}, "notes_on_the_results": {"notes": ["The supercell has 48 atoms, and its images lie 9.7 Å apart. In that cell, at one mean-value k-point, away from Γ, VASP relaxed seven starting distortions with PBEsol, in which none bound the hole, and then the likeliest of them with r²SCAN. In r²SCAN, at that k-point, the undistorted cell's highest filled orbital is 67% on Cu and 30% on Se, counting only what lies within spheres about the atoms.", "No self-trapped hole was found. From the likeliest starting structure it spread too far to count as localised in both functionals, even when the forces that it exerts on the atoms were artificially increased. So the trapping energy is given as 0. A large polaron, wider than the cell, isn't ruled out."]}, "run_times": {"this_property": ["Our DFT code, r²SCAN single point (6 atoms, 64 k-points): 9 s on 4 vCPUs (AMD EPYC).", "Our DFT code, r²SCAN DFPT permittivity and Born charges with their ground state (6 atoms, 72 k-points): 1.7 min on 16 vCPUs (AMD EPYC).", "Our DFT code, r²SCAN DFPT Γ-point phonons with their ground state (6 atoms, 72 k-points): 6.8 min on 16 vCPUs (AMD EPYC).", "pydefect, finite-size charge corrections, 2 runs: 2 to 3 s each on 4 vCPUs."]}}